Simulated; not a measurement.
{"formula": "NaCaAlF6", "space_group": "P321", "property": "spin–orbit splittings at the band edges", "method": {"name": "r²SCAN with spin–orbit coupling", "program": "dft", "known_error": "In our tests on 11 semiconductors with no atom heavier than tellurium, r²SCAN's split-off energies were typically 5% under the measured ones (in Carrier and Wei, arXiv:cond-mat/0403409), while its gaps are usually too narrow, and its spin splittings have had only one test against measurement (Sakano et al., arXiv:1205.3005)."}, "notes": ["The bands, and so the gap, were made self-consistent with spin–orbit coupling, with no atom moved.", "Coordinates of k are in the reciprocal axes of the conventional cell.", "The remaining notes are on the crystal's structure and ground state.", "The gap of a halide in r²SCAN is typically 25 to 35% too narrow, by our tests."], "values": {"r²SCAN_gap_without_the_coupling_eV": 8.17, "r²SCAN_gap_with_the_coupling_eV": 8.17, "valence_top_at": "near k = (0.5, 0, 0.21)", "conduction_bottom_at": "Γ", "valence_spin_splitting_meV": 9, "conduction_spin_splitting_meV": 0, "conduction_spin_splitting_coefficient_α_eV_Å": "under 0.05"}, "structure": {"cell": {"a": 8.913, "c": 5.055}, "sites": [["Na", "3e", 0.2877, 0, 0], ["Ca", "3f", 0.6284, 0, 0.5], ["Al", "1b", 0, 0, 0.5], ["Al", "2d", "1/3", "2/3", -0.0004], ["F", "6g", 0.0852, 0.8913, 0.2992], ["F", "6g", 0.1428, 0.5542, 0.2076], ["F", "6g", 0.2248, 0.7492, 0.7919]], "relaxed_in": "r²SCAN", "starting_structure": "a measured one from the Crystallography Open Database"}, "ground_state": {"method": "r²SCAN", "program": "dft", "energy_above_hull_meV_per_atom": 0, "magnetic_order": "none"}, "notes_on_the_results": {"notes": ["Without the coupling, neither edge is a threefold level that lies clear of the other bands, so no split-off energy is given.", "Spins at the valence edge: the band's two branches lie 8.6 meV apart. The edge is a valley away from the k-points at which time reversal makes them meet, so it has no linear coefficient.", "Spins at the conduction edge: the band's two branches lie within 1 meV of each other. Near Γ they have no splitting that is linear in k, or one with a coefficient under 0.05 eV Å."]}, "run_times": {"this_property": ["r²SCAN+SOC single point with band energies (27 atoms, 36 k-points, with a search for the band edges over many further k-points): 66 s on 16 vCPUs (AMD EPYC)."]}}